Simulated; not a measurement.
{"formula": "K2Li2NpTe4", "space_group": "C2/m", "property": "effective masses", "method": {"name": "r²SCAN+rVV10 without spin–orbit coupling or phonons, as the bare bands' conductivity masses, averaged over each edge's carriers at 300 K", "program": "The DFT code and BoltzTraP2 26.3.1", "known_error": "We have no test on magnets or on bands as narrow as its electrons', whose masses depend strongly on the functional, and whose real carriers often hop as small polarons."}, "notes": ["A carrier's mass is the harmonic mean over directions.", "The distance to the next band is the least at one k-point, among the states within 0.1 eV of the edge.", "The masses are averaged over magnetic domains.", "The moments are held in their order, which a real crystal may have lost at 300 K. Another order, even of nearly the same energy, can halve or double a heavy mass.", "In reality an actinide's 5f bands are much changed by spin–orbit coupling and by correlation, which are left out, so the figures for any edge that is made of them are only a rough guide.", "The remaining notes are on the crystal's structure and ground state.", "A partly filled 5f shell has several states in r²SCAN, and a calculation can end in one that is up to 0.1 eV per atom above the lowest, with another gap and another ranking of the magnetic orders.", "The ground state's moments on neptunium are the spins alone, without the orbital moments that spin–orbit coupling brings. The real moments on neptunium, and their order, may be quite different, or they may vanish.", "With moments on an open 5f shell, the gap in r²SCAN+rVV10 was typically one to two thirds of HSE06's in our tests, both without spin–orbit coupling, which may narrow them.", "With spin–orbit coupling a gap in r²SCAN+rVV10 is usually too narrow, so it needn't be nearer the real one than the gap without.", "r²SCAN+rVV10 can choose the wrong magnetic order, or give one to a crystal that really has none."], "values": {"electron_mass_mₑ": 5.5, "electron_masses_by_direction_mₑ": {"along b": 2.6, "at 6° from the normal to the bc plane": 8.7, "at 6° from c": 26}, "electron_density_of_states_mass_mₑ": 10, "effective_density_of_conduction_states_at_300_K_per_cm3": 8.3e+20, "distance_to_the_next_conduction_band_of_its_spin_eV": 0.0, "hole_mass_mₑ": 1.2, "hole_masses_by_direction_mₑ": {"along b": 0.57, "at 4° from a": 1.8, "at 4° from the normal to the ab plane": 6.8}, "hole_density_of_states_mass_mₑ": 1.7, "effective_density_of_valence_states_at_300_K_per_cm3": 5.6e+19, "distance_to_the_next_valence_band_of_its_spin_eV": 0.07}, "structure": {"cell": {"a": 16.344, "b": 4.51, "c": 8.254, "beta": 110.6}, "sites": [["K", "4i", 0.1368, 0, 0.564], ["Li", "4i", 0.3165, 0, 0.01], ["Np", "2a", 0, 0, 0], ["Te", "4i", 0.198, 0, 0.1875], ["Te", "4i", 0.485, 0, 0.2429]], "relaxed_in": "r²SCAN+rVV10", "starting_structure": "a calculated one from the Alexandria database"}, "ground_state": {"method": "r²SCAN+rVV10", "program": "dft", "energy_above_hull_meV_per_atom": 0, "magnetic_order": "antiferromagnetic"}, "notes_on_the_results": {"notes": ["The magnetic cell is twice as large as the crystal's primitive cell. That folds the bands, so the next band can be the same one, brought from another wavevector."]}, "run_times": {"this_property": ["r²SCAN+rVV10 single point with band energies, 5 runs (18 atoms, 80 k-points, spin-polarised): from 11 min (bands at 61 k-points) to 19 min (bands at 320 k-points) on 16 vCPUs, summing to 75 min.", "BoltzTraP2, band interpolation and Boltzmann transport (18 atoms, 20 bands, 594 irreducible k-points): 16 s on 4 vCPUs (AMD EPYC).", "Together these used 20 vCPU-hours."]}}